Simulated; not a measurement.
{"formula": "Cu6OF11", "space_group": "P1", "property": "relaxed structure and formation energy", "method": {"name": "r²SCAN", "program": "dft", "known_error": "On oxides and halides in our tests, it missed measured formation enthalpies by 0.07 eV per atom and volumes by 1% on average. Its competing phases and elements may have used one too. Put on one zero, their energies agreed within 0.13 meV per atom in nine of ten, but about one magnetic run in fifty ended in another state."}, "notes": ["A learned potential took the relaxation's first steps, and DFT finished it. No distortion of lower symmetry was looked for, except any that an order of spins or orbitals brings, so the crystal may be unstable against one.", "The hull is built from a list of measured and predicted phases of these elements, in the same method. Most of those were relaxed by a learned potential and then loosely by DFT, which in a few left the potential's cell as it was.", "In our tests the cohesive energies of 22 transition metals missed by 0.4 eV per atom on average, and a compound carries its elements' errors in proportion.", "A label such as Cu1 counts that element's sites, in the structure's order.", "The formation energy is relative to fcc Cu, O₂ molecules and F₂ molecules.", "r²SCAN can choose the wrong magnetic order, or give one to a crystal that really has none."], "caution": "Some of these results are doubtful; see the notes after them.", "structure": {"cell": {"a": 3.2, "b": 4.571, "c": 13.791, "alpha": 88.78, "beta": 89.32, "gamma": 84.12}, "sites": [["Cu", "1a", 0, 0, 0], ["Cu", "1a", 0.0083, 0.0267, 0.6598], ["Cu", "1a", 0.4614, 0.4699, 0.5067], ["Cu", "1a", 0.4932, 0.4896, 0.1688], ["Cu", "1a", 0.5101, 0.5096, 0.8312], ["Cu", "1a", 0.9861, 0.9791, 0.3376], ["O", "1a", 0.4981, 0.2209, 0.6119], ["F", "1a", 0.0144, 0.7207, 0.568], ["F", "1a", 0.0328, 0.7004, 0.2357], ["F", "1a", 0.0506, 0.722, 0.898], ["F", "1a", 0.4416, 0.7569, 0.4033], ["F", "1a", 0.4544, 0.7809, 0.0671], ["F", "1a", 0.4876, 0.8046, 0.7309], ["F", "1a", 0.5318, 0.1977, 0.2702], ["F", "1a", 0.5442, 0.2195, 0.9334], ["F", "1a", 0.9333, 0.2601, 0.4388], ["F", "1a", 0.9527, 0.2787, 0.1016], ["F", "1a", 0.9715, 0.2951, 0.7677]], "relaxed_in": "r²SCAN", "before_relaxation": {"source": "a calculated one from the Materials Project", "space_group": "P1", "cell": {"a": 3.191, "b": 4.576, "c": 13.703, "alpha": 88.85, "beta": 89.04, "gamma": 84.65}, "sites": [["Cu", "1a", 0, 0, 0], ["Cu", "1a", 0.0027, 0.0213, 0.6601], ["Cu", "1a", 0.4768, 0.4751, 0.5062], ["Cu", "1a", 0.4968, 0.4925, 0.1683], ["Cu", "1a", 0.5165, 0.5077, 0.8309], ["Cu", "1a", 0.9933, 0.983, 0.3364], ["O", "1a", 0.4911, 0.2078, 0.6057], ["F", "1a", 0.0242, 0.7058, 0.5694], ["F", "1a", 0.0267, 0.6959, 0.2362], ["F", "1a", 0.0469, 0.7148, 0.899], ["F", "1a", 0.4494, 0.7661, 0.404], ["F", "1a", 0.4659, 0.7911, 0.068], ["F", "1a", 0.5082, 0.8108, 0.7319], ["F", "1a", 0.5271, 0.1932, 0.2685], ["F", "1a", 0.5362, 0.2129, 0.9329], ["F", "1a", 0.9366, 0.2704, 0.4361], ["F", "1a", 0.9657, 0.2892, 0.1], ["F", "1a", 0.9862, 0.2982, 0.7669]]}}, "values": {"formation_energy_eV_per_atom": -1.686, "energy_above_hull_meV_per_atom": 39, "cohesive_energy_eV_per_atom": 3.68, "band_gap_eV": 0.18, "density_g_per_cm3": 5.02, "volume_Å3_per_atom": 11.14, "magnetic_order": "antiferromagnetic", "kind_of_order_is_decided_in_this_method": true, "net_moment_μB_per_formula_unit": 0.0, "dimensions_of_bonding": 3, "is_polar": true, "nearest_neighbours_Å": {"Cu–O": 1.82, "Cu–F": 1.9}, "neighbours": {"Cu1, Cu4, Cu5 and Cu6": "6 F (4 at 1.90 to 1.92 and 2 at 2.26 to 2.28 Å) [CuF₆ octahedron, uneven bonds, angles 80 to 100°]", "Cu2": "2 O at 1.90 and 1.98 Å and 4 F at 1.90 to 2.24 Å [CuO₂F₄ octahedron, uneven bonds, angles 73 to 111°]", "Cu3": "1 O at 1.82 Å and 5 F (3 at 1.91 to 1.95 and 2 at 2.25 to 2.38 Å) [CuOF₅ octahedron, uneven bonds, angles 81 to 99°]", "O": "3 Cu (1 at 1.82, 1 at 1.90 and 1 at 1.98 Å)", "F1": "3 Cu (1 at 1.90, 1 at 1.94 and 1 at 2.38 Å, the nearest two 133° apart)", "F2, F3, F4, F5, F7, F8, F9, F10 and F11": "3 Cu (2 at 1.90 to 1.95 and 1 at 2.25 to 2.28 Å, the nearest two 133 to 135° apart)", "F6": "3 Cu (1 at 1.91, 1 at 2.00 and 1 at 2.24 Å)"}, "shortest_distances_of_other_pairs_Å": {"Cu–Cu": 3.2}, "lowest_mixture_of_other_formulas": [{"formula": "CuF2", "space_group": "P2_1/c", "share_of_atoms": 0.833, "formation_energy_eV_per_atom": -1.833, "structure_is_from": "the Materials Project"}, {"formula": "Cu2OF2", "space_group": "C2/c", "share_of_atoms": 0.139, "formation_energy_eV_per_atom": -1.414, "structure_is_from": "our own calculations"}, {"formula": "O2", "space_group": "C2/m", "share_of_atoms": 0.028, "formation_energy_eV_per_atom": -0.028, "structure_is_from": "the Materials Project"}], "energy_above_that_mixture_meV_per_atom": 39}, "notes_on_the_results": {"notes": ["Through their 6 F, Cu1 and Cu4 to Cu6 each share edges with 2 Cu, and corners with 8 Cu (Cu–F–Cu 126 to 135°). Through its 2 O and 4 F, Cu2 shares edges with 2 Cu, and corners with 8 Cu (Cu–O/F–Cu 122 to 133°). Through its 1 O and 5 F, Cu3 shares edges with 2 Cu, and corners with 8 Cu (Cu–O/F–Cu 122 to 135°).", "Whether the band gap is direct is left open, since the calculated cell, of 36 atoms, is nearly 6 copies of a smaller one, whose bands it folds together.", "Without a U, the gap in r²SCAN of a compound with moments on an open d shell can be several times too narrow."]}, "run_times": {"relaxation_and_ground_state": ["The learned potential PET-MAD, first guess at the structure, which DFT may not use (18 atoms): 15 s on 4 vCPUs (AMD EPYC).", "r²SCAN single point, 76 runs: from 15 s (18 atoms, 140 k-points, light settings) to 2.4 min (36 atoms, 96 k-points, spin-polarised) on 16 vCPUs (AMD EPYC), summing to 47 min.", "r²SCAN relaxation, 5 runs (spin-polarised): from 53 s (18 atoms, 112 k-points, 7 steps) to 2.5 min (18 atoms, 192 k-points, 9 steps) on 16 vCPUs (AMD EPYC), summing to 9.3 min.", "r²SCAN single point with band energies, 2 runs (36 atoms, 112 k-points, spin-polarised): 2.2 min (bands at 59 k-points) and 3.1 min (bands at 166 k-points) on 16 vCPUs (AMD EPYC).", "Together these used 16 vCPU-hours."]}}